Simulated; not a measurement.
{"formula": "K4ReO5", "space_group": "I4", "property": "magnetocrystalline anisotropy and orbital moments", "method": {"name": "r²SCAN with spin–orbit coupling", "program": "dft", "known_error": "Our tests hardly cover such a crystal, and so don't give its error."}, "notes": ["With 4d and 5d ions we have set three insulators against measurements, whose sizes are uncertain by a factor of two or three. For SrRu₂O₆ and NaOsO₃ r²SCAN gave the measured easy axis, but a smaller size, by up to about five times, or fifteen with canting left out. For (NH₄)₂ReF₆, with rubidium standing in for its ammonium, it gave about twice the size that a powder's susceptibility suggests, and the other sign.", "The finest k-mesh has 343 points, with a smearing of 0.05 eV.", "The anisotropy is for 0 K, and includes the dipolar energy.", "An element's sites are numbered as they come in the structure.", "The remaining notes are on the crystal's structure and ground state.", "The magnetic orders were compared without spin–orbit coupling, which is strong on Re, and can change which is lowest.", "r²SCAN can choose the wrong magnetic order, or give one to a crystal that really has none."], "caution": "Some of these results are doubtful; see the notes after them.", "values": {"spin_magnetisation_T": 0.07}, "structure": {"cell": {"a": 7.892, "c": 5.659}, "sites": [["K", "8c", 0.0945, 0.3018, 0], ["Re", "2a", 0, 0, 0.4541], ["O", "2a", 0, 0, 0.1428], ["O", "8c", 0.0742, 0.2208, 0.5418]], "relaxed_in": "r²SCAN", "starting_structure": "a calculated one from the Alexandria database"}, "ground_state": {"method": "r²SCAN", "program": "dft", "energy_above_hull_meV_per_atom": 50, "magnetic_order": "ferromagnetic"}, "notes_on_the_results": {"notes": ["These values may be far off, even in sign, since it is an insulator whose Re has 1 of one spin's d orbitals, and none of the other's, over 80% full.", "The anisotropy is from self-consistent runs with spin–orbit coupling, since second variation fails for it. In r²SCAN, without the coupling, the spin moments within atomic spheres are Re 0.35, O2 0.05 μB. Without spin–orbit coupling, and on a rough k-mesh, the gap is about 0.9 eV. With the coupling, the narrowest in the self-consistent runs is 0.76 eV.", "The spins come out lying in the plane at right angles to c. Along c they cost 2.94 meV per magnetic atom more, so K = −2.67 MJ/m³.", "No orbital moments are given, since they come from second variation, which fails for this crystal.", "The anisotropy field 2|K|/M would be 101.5 T, but no field, magnetic hardness or energy product is given as a value where μ₀M is under 0.2 T.", "The remaining notes are on the crystal's structure and ground state.", "Without a U, the gap in r²SCAN of a compound with moments on an open d shell can be several times too narrow."]}, "run_times": {"this_property": ["r²SCAN single point with force-theorem magnetic anisotropy, stopped by an error (10 atoms, 5×5×5 k-mesh, spin-polarised): 36 s on 16 vCPUs (Intel Xeon).", "r²SCAN single point (10 atoms, 5×5×5 k-mesh, spin-polarised): 56 s on 4 vCPUs (Intel Xeon).", "pymatgen, Ewald sums of magnetic dipoles: 1 s on 4 vCPUs (AMD EPYC).", "r²SCAN+SOC single point, 6 runs (10 atoms): from 42 s (5×5×5 k-mesh) to 4.2 min (7×7×7 k-mesh) on 16 vCPUs (Intel Xeon), summing to 13 min.", "Together these used 3.6 vCPU-hours."]}}